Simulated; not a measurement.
{"formula": "HoNbO4", "space_group": "C2/c", "property": "Seebeck coefficient against doping and temperature", "of": {"carriers": "holes"}, "method": {"name": "Boltzmann equation at a constant relaxation time, on HSE06's bands without spin–orbit coupling, as our own script fitted them to its levels and r²SCAN's", "program": "Our DFT code and BoltzTraP2 26.3.1", "known_error": "In our only tests with gaps over 1 eV in r²SCAN, on three oxides and TiCoSb, whose gaps reach 2.2 eV, it fell short of all 14 measured coefficients, typically by a third. Those tests were with spin–orbit coupling."}, "notes": ["BoltzTraP2 interpolated the bands from 328 k-points that symmetry leaves distinct, and misses further points near the edges by about 2 meV.", "Each mass is that of one parabolic band with as many holes and the same conductivity or Seebeck coefficient.", "The values without an axis are for grains of all orientations side by side. In so low a symmetry the axes are the conductivity's principal ones, which are found anew at each doping and temperature.", "While one sign of carrier conducts, the coefficient depends on how the relaxation time changes with energy, and not on its length. The second set of values has scattering in proportion to the density of states, which in doped crystals missed measurements by more, nearly always falling short, and sometimes had the wrong sign.", "Doping only moves the Fermi level in the static crystal's bands, which is crude at 10²¹ per cm³. Phonon drag and polarons are left out, and whether the crystal can be so doped or so heated isn't calculated.", "The remaining notes are on the crystal's structure and ground state.", "Ho is calculated as trivalent, with its 4f electrons held in the core, so their moment and levels are left out. Its PAW file is pslibrary's, regenerated with an added f projector that was set by agreement with VASP.", "The gap in r²SCAN is usually too narrow, but the 4f levels that are left out, above all Pr's and Tb's, can really lie inside a wide gap, and make the real one narrower still."], "caution": "Some of these results are doubtful; see the notes after them.", "structure": {"cell": {"a": 7.057, "b": 10.915, "c": 5.078, "beta": 131.96}, "sites": [["Ho", "4e", 0, 0.1283, 0.25], ["Nb", "4e", 0, 0.6088, 0.25], ["O", "8f", 0.162, 0.2888, 0.662], ["O", "8f", 0.2484, 0.4677, 0.2034]], "relaxed_in": "r²SCAN", "starting_structure": "a calculated one from the Materials Project"}, "values": {"net_doping_per_cm3": [1e+18, 1e+19, 1e+20, 1e+21], "seebeck_coefficient_microvolt_per_K": {"300 K": [614, 416, 227, 96], "600 K": [733, 535, 340, 170], "900 K": [802, 604, 407, 221]}, "seebeck_coefficient_with_scattering_by_density_of_states_microvolt_per_K": {"300 K": [547, 350, 163, 21], "600 K": [645, 447, 251, 78], "900 K": [711, 513, 316, 131]}, "seebeck_coefficient_by_axis_microvolt_per_K": {"best conducting": {"300 K": [603, 406, 216, 87], "600 K": [717, 519, 324, 154], "900 K": [785, 586, 390, 204]}, "second": {"300 K": [625, 428, 238, 94], "600 K": [736, 538, 342, 167], "900 K": [802, 603, 406, 218]}, "third": {"300 K": [638, 440, 253, 135], "600 K": [789, 591, 396, 221], "900 K": [852, 654, 456, 264]}}, "conductivity_over_relaxation_time_1e18_per_ohm_m_s": {"300 K": [0.013, 0.13, 1.3, 11], "600 K": [0.01, 0.1, 1.0, 8.7], "900 K": [0.0077, 0.077, 0.76, 6.9]}, "conductivity_over_relaxation_time_by_axis_1e18_per_ohm_m_s": {"best conducting": {"300 K": [0.023, 0.23, 2.2, 16], "600 K": [0.016, 0.16, 1.6, 13], "900 K": [0.011, 0.11, 1.1, 9.6]}, "second": {"300 K": [0.013, 0.13, 1.3, 11], "600 K": [0.011, 0.11, 1.0, 9.0], "900 K": [0.0081, 0.08, 0.8, 7.2]}, "third": {"300 K": [0.0039, 0.039, 0.39, 4.2], "600 K": [0.0042, 0.042, 0.42, 4.3], "900 K": [0.0041, 0.041, 0.41, 4.0]}}, "fermi_level_below_the_valence_band_top_eV": {"300 K": [-0.12, -0.06, 0.01, 0.11], "600 K": [-0.31, -0.19, -0.07, 0.08], "900 K": [-0.53, -0.35, -0.17, 0.02]}, "conductivity_mass_in_electron_masses": {"300 K": [2.1, 2.1, 2.2, 2.7], "600 K": [2.7, 2.7, 2.8, 3.2], "900 K": [3.6, 3.6, 3.7, 4.1]}, "seebeck_mass_in_electron_masses": {"300 K": [2.5, 2.5, 2.6, 3.4], "600 K": [3.2, 3.2, 3.3, 3.7], "900 K": [3.6, 3.6, 3.7, 3.8]}, "highest_power_factor_over_relaxation_time_1e10_W_per_m_K2_s": {"300 K": 9.7, "600 K": 25, "900 K": 34}, "doping_at_that_power_factor_per_cm3": {"300 K": 1e+21, "600 K": 1e+21, "900 K": 1e+21}, "seebeck_coefficient_at_that_power_factor_microvolt_per_K": {"300 K": 96, "600 K": 170, "900 K": 221}, "with_a_coefficient_of_at_least_100_microvolt_per_K": {"highest_power_factor_over_relaxation_time_1e10_W_per_m_K2_s": {"300 K": 9.5}, "doping_at_that_power_factor_per_cm3": {"300 K": 9e+20}, "seebeck_coefficient_at_that_power_factor_microvolt_per_K": {"300 K": 101}}, "gap_of_these_bands_eV": 5.24}, "ground_state": {"method": "r²SCAN", "program": "our DFT code", "energy_above_hull_meV_per_atom": 0, "magnetic_order_without_4f_moments": "none"}, "notes_on_the_results": {"notes": ["The bands are r²SCAN's, corrected by a fit to HSE06's own levels at 64 k-points. Near the edges the fit misses a point that is left out of it by about 4 meV, on average.", "The bands have a gap of 5.24 eV, against a gap of 4.15 eV in r²SCAN. The 4f electrons of Ho are held in the core. That leaves out their moments, which would scatter the carriers, and their levels, which may lie in the gap and trap them.", "Within 0.3 eV of their top, the valence bands have maxima at Γ (one valley), at a point near k = (0.31, 1, −0.35) (2 valleys, 0.14 eV lower) and at the zone-boundary point k = (0, 1, 0) (one valley, 0.16 eV lower). Here k is in the reciprocal axes of the conventional cell. Valleys with a barrier of under 15 meV between them count as one.", "These bands leave out spin–orbit coupling, which our DFT code can't give with the PAW files that we made to hold 4f in the core. It would change the coefficient wherever it splits or moves a band's edge. In VASP's r²SCAN, the bands have a gap of 4.12 eV with it, and a gap of 4.12 eV without.", "The highest power factor is sought among the dopings of 10¹⁷ to 10²¹ per cm³ that give the coefficient the carriers' own sign, and leave the Fermi level within 0.5 eV of the gap. At 300, 600 and 900 K it is still rising at one of those limits. At 300 K its coefficient is under 100 μV/K in size, so the carriers' own conduction of heat would leave a poor thermoelectric."]}, "run_times": {"this_property": ["Our DFT code, r²SCAN single point with band energies, 3 runs (12 atoms, 75 k-points): from 13 s (bands at 16 k-points) to 21 s (bands at 88 k-points) on 4 vCPUs (Intel Xeon), summing to 54 s.", "Our DFT code, r²SCAN single point with band energies (12 atoms, 75 k-points, bands at 251 k-points): 12 s on 16 vCPUs (Intel Xeon).", "Gaussian-process model of a hybrid's correction to the bands, 3 runs: 2 s each on 4 vCPUs (AMD EPYC), summing to 6 s.", "Our DFT code, HSE06 single point with band energies, 2 runs (12 atoms, 45 k-points, light settings): 2.5 min (bands at 20 k-points) and 4.7 min (bands at 28 k-points) on 16 vCPUs (Intel Xeon).", "BoltzTraP2, band interpolation and Boltzmann transport (12 atoms, 11 bands, 328 irreducible k-points): 8 s on 4 vCPUs (AMD EPYC).", "BoltzTraP2, band interpolation and search for valleys (12 atoms, 11 bands, 328 irreducible k-points): 4 s on 4 vCPUs (AMD EPYC).", "Together these used 2.1 vCPU-hours."]}}